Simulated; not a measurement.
{"formula": "Sc3Ir", "space_group": "Cmcm", "property": "plasma frequency and Fermi velocity", "method": {"name": "r²SCAN", "program": "The DFT code and BoltzTraP2 26.3.1", "known_error": "In our tests on 28 metals, its plasma frequencies missed the measured ones by 13% in the median and were mostly too high, most of all in the magnets Fe and FeSn, at 1.7 and 2.6 times the measured."}, "notes": ["BoltzTraP2 interpolated the bands from 551 irreducible k-points. The sums over the Fermi surface are at 300 K, without spin–orbit coupling. The plasma frequency is Drude's, unscreened. All electrons are taken to have one mean free path λ, which isn't calculated. Correlations that make electrons heavier are left out."], "caution": "The crystal's structure or ground state is in some doubt; see the notes after the results.", "values": {"plasma_frequency_eV": 2.51, "rms_fermi_velocity_1e5_m_per_s": 2.33, "resistivity_times_mean_free_path_1e-16_ohm_m2": 19.5, "lowest_plasma_frequency_eV": 1.61, "highest_plasma_frequency_eV": 3.21, "resistivity_times_mean_free_path_along_best_axis_1e-16_ohm_m2": 12.0, "resistivity_times_mean_free_path_along_worst_axis_1e-16_ohm_m2": 46.9}, "structure": {"cell": {"a": 3.638, "b": 11.078, "c": 8.464}, "sites": [["Sc", "4c", 0, 0.0659, 0.25], ["Sc", "8f", 0, 0.3598, 0.0645], ["Ir", "4c", 0, 0.7431, 0.25]], "relaxed_in": "r²SCAN", "starting_structure": "a calculated one from the Alexandria database"}, "ground_state": {"method": "r²SCAN", "program": "dft", "energy_above_hull_meV_per_atom": 73, "magnetic_order": "none"}, "notes_on_the_results": {"notes": ["The plasma frequency is 3.21 eV along a, 2.46 along c and 1.61 along b, with a root mean square of 2.51. On their own k-mesh, these sums have 0.95 states per eV and atom at the Fermi level.", "The resistivity times λ is 12.0 × 10⁻¹⁶ Ω m² along a, 20.3 along c and 46.9 along b, with a harmonic mean of 19.5.", "The remaining notes are on the crystal's structure and ground state.", "Another structure of this formula, one built by analogy with a form of Lu₃Ir, in space group Pnma, lies 37 meV per atom below the crystal."]}, "run_times": {"this_property": ["r²SCAN single point with band energies (8 atoms, 288 k-points, bands at 88 k-points): 16 s on 4 vCPUs (AMD EPYC).", "r²SCAN single point with band energies, 4 runs (8 atoms, 288 k-points): from 7 s (bands at 551 k-points) to 13 s (bands at 320 k-points) on 16 vCPUs (AMD EPYC), summing to 42 s.", "BoltzTraP2, band interpolation and Boltzmann transport, 3 runs (8 atoms, 8 bands): from 4 s (88 irreducible k-points) to 5 s (551 irreducible k-points) on 4 vCPUs (AMD EPYC), summing to 13 s.", "Together these used 13 vCPU-minutes."]}}